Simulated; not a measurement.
{"series": "Wurtzites with 4 La on cation sites, in a cell of 48 formula units, as a film at -2% strain", "what_changes": "the host", "about": "These values are gathered from the members' own records, and the series may have further members that aren't given here. A pair of members is compared in the methods that have both. The methods disagree on it if two put it in opposite orders, each by more than any stated margin, and it's otherwise too close to tell if one is within that margin. Signs are counted likewise. A percentage is null where the mean size is within the margin. Agreement between methods doesn't show that they're right.", "quantities": [{"quantity": "the wurtzite phase's gap, in eV", "methods_and_checks": ["DFT, from structures that the learned potential PET-MAD proposed. Each semilocal functional has its own relaxations, and any other method is a single point on those of r²SCAN+rVV10. A film is a bulk cell, strained from its own composition's stress-free wurtzite phase. The gap counts a defect's level. The nearest checks against measurements follow. The HSE06 gap, against AlScN, AlBN, AlYN and ZnMgO films: 12% off on 13 values (mark 10%); the changes are 39% off; 7 of 8 go the right way. This missed our marks."], "members": [{"member": "AlN", "r²SCAN+rVV10": 3.44, "r²SCAN": 3.46, "PBEsol": 2.8, "LDA": 2.93, "HSE06": 4.29}, {"member": "GaN", "r²SCAN+rVV10": 1.95, "r²SCAN": 1.95, "PBEsol": 1.49, "LDA": 1.67, "HSE06": 2.87}, {"member": "Al0.75Sc0.25N", "r²SCAN+rVV10": 3.0, "r²SCAN": 3.04, "PBEsol": 2.63, "LDA": 2.56, "HSE06": 3.85}, {"member": "Al0.67Sc0.33N", "r²SCAN+rVV10": 3.04, "r²SCAN": 3.06, "PBEsol": 2.6, "LDA": 2.61, "HSE06": 3.87}], "agreement": {"margin": 0.03, "all methods": {"on_each_member's_sign": {"agree": 4, "disagree": 0}, "on_each_pair's_order": {"agree": 5, "disagree": 0, "too_close_to_tell": 1}}, "r²SCAN against r²SCAN+rVV10": {"on_each_member's_sign": {"agree": 4, "disagree": 0}, "on_each_pair's_order": {"agree": 5, "disagree": 0, "too_close_to_tell": 1}, "mean_difference": 0.02, "mean_absolute_difference_as_percent_of_the_mean_size": 0.7, "mean_absolute_difference_in_changes_between_members_as_percent_of_their_mean_size": 2.7}, "PBEsol against r²SCAN+rVV10": {"on_each_member's_sign": {"agree": 4, "disagree": 0}, "on_each_pair's_order": {"agree": 5, "disagree": 0, "too_close_to_tell": 1}, "mean_difference": -0.478, "mean_absolute_difference_as_percent_of_the_mean_size": 16.7, "mean_absolute_difference_in_changes_between_members_as_percent_of_their_mean_size": 18.4}, "LDA against r²SCAN+rVV10": {"on_each_member's_sign": {"agree": 4, "disagree": 0}, "on_each_pair's_order": {"agree": 6, "disagree": 0}, "mean_difference": -0.415, "mean_absolute_difference_as_percent_of_the_mean_size": 14.5, "mean_absolute_difference_in_changes_between_members_as_percent_of_their_mean_size": 15.5}, "HSE06 against r²SCAN+rVV10": {"on_each_member's_sign": {"agree": 4, "disagree": 0}, "on_each_pair's_order": {"agree": 5, "disagree": 0, "too_close_to_tell": 1}, "mean_difference": 0.863, "mean_absolute_difference_as_percent_of_the_mean_size": 30.2, "mean_absolute_difference_in_changes_between_members_as_percent_of_their_mean_size": 6.0}}}, {"quantity": "the barrier to uniform reversal by the layered hexagonal structure, in meV per formula unit", "methods_and_checks": ["DFT, from structures that the learned potential PET-MAD proposed. Each semilocal functional has its own relaxations, and any other method is a single point on those of r²SCAN+rVV10. A film is a bulk cell, strained from its own composition's stress-free wurtzite phase. A barrier is its top over the starting state, so it leaves out the larger climb from any lower structure on the way. Barriers have no measured values. The nearest checks against measurements follow, for r²SCAN+rVV10. The steepest slope of a uniform reversal's energy against its polarisation, in stress-free cells, against alloy films' coercive fields: 4.0 times as large on 9 values (mark 50%). This missed our marks. In clamped AlScN it's 6 times. Films switch by nuclei and moving walls. That slope's relative changes, against those of coercive fields: the changes are 39% off; 12 of 14 go the right way. This met our marks."], "members": [{"member": "AlN", "r²SCAN+rVV10": 549.4, "r²SCAN": 538.2, "PBEsol": 525.4, "LDA": 542.5, "HSE06": 543.5}, {"member": "GaN", "r²SCAN+rVV10": 552.6, "r²SCAN": 526.8, "PBEsol": 522.4, "LDA": 553.0, "HSE06": 533.6}, {"member": "Al0.75Sc0.25N", "note": "Its own record lists a doubt. In PBEsol the band by the layered hexagonal structure settled on another way than in r²SCAN+rVV10, so its top (420.0 meV per formula unit) isn't counted as this route's barrier. In LDA the band by the layered hexagonal structure settled on another way than in r²SCAN+rVV10, so its top (426.4 meV per formula unit) isn't counted as this route's barrier.", "r²SCAN+rVV10": 475.7, "r²SCAN": 471.1, "HSE06": 468.1}, {"member": "Al0.67Sc0.33N", "note": "Its own record lists a doubt. In LDA the band by the layered hexagonal structure settled on another way than in r²SCAN+rVV10, so its top (375.6 meV per formula unit) isn't counted as this route's barrier.", "r²SCAN+rVV10": 432.7, "r²SCAN": 438.0, "PBEsol": 375.5, "HSE06": 432.7}], "agreement": {"margin": 2.0, "all methods": {"on_each_member's_sign": {"agree": 4, "disagree": 0}, "on_each_pair's_order": {"agree": 5, "disagree": 1}}, "r²SCAN against r²SCAN+rVV10": {"on_each_member's_sign": {"agree": 4, "disagree": 0}, "on_each_pair's_order": {"agree": 5, "disagree": 1}, "mean_difference": -9.07, "mean_absolute_difference_as_percent_of_the_mean_size": 2.3, "mean_absolute_difference_in_changes_between_members_as_percent_of_their_mean_size": 23.1}, "HSE06 against r²SCAN+rVV10": {"on_each_member's_sign": {"agree": 4, "disagree": 0}, "on_each_pair's_order": {"agree": 5, "disagree": 1}, "mean_difference": -8.12, "mean_absolute_difference_as_percent_of_the_mean_size": 1.6, "mean_absolute_difference_in_changes_between_members_as_percent_of_their_mean_size": 13.5}, "PBEsol against r²SCAN+rVV10": {"on_each_member's_sign": {"agree": 3, "disagree": 0}, "on_each_pair's_order": {"agree": 2, "disagree": 1}, "mean_difference": -37.1, "mean_absolute_difference_as_percent_of_the_mean_size": 7.3, "mean_absolute_difference_in_changes_between_members_as_percent_of_their_mean_size": 27.7}, "LDA against r²SCAN+rVV10": {"on_each_member's_sign": {"agree": 2, "disagree": 0}, "on_each_pair's_order": {"agree": 1, "disagree": 0}, "mean_difference": -3.25, "mean_absolute_difference_as_percent_of_the_mean_size": 0.7, "mean_absolute_difference_in_changes_between_members_as_percent_of_their_mean_size": 228.1}}}, {"quantity": "the barrier on the lowest free path found, in meV per formula unit", "methods_and_checks": ["DFT, from structures that the learned potential PET-MAD proposed. Each semilocal functional has its own relaxations, and any other method is a single point on those of r²SCAN+rVV10. A film is a bulk cell, strained from its own composition's stress-free wurtzite phase. A barrier is its top over the starting state, so it leaves out the larger climb from any lower structure on the way. On a free path the rows of atoms needn't reverse in step, so its barrier depends on the cell's size. The main method is r²SCAN+rVV10. The other methods have only the saddle that is highest in the main one. Barriers have no measured values. The nearest checks against measurements follow, for r²SCAN+rVV10. The steepest slope of a uniform reversal's energy against its polarisation, in stress-free cells, against alloy films' coercive fields: 4.0 times as large on 9 values (mark 50%). This missed our marks. In clamped AlScN it's 6 times. Films switch by nuclei and moving walls. That slope's relative changes, against those of coercive fields: the changes are 39% off; 12 of 14 go the right way. This met our marks."], "members": [{"member": "AlN", "r²SCAN+rVV10": 55.6, "r²SCAN": 53.4, "PBEsol": 53.1, "LDA": 55.7, "HSE06": 52.6}, {"member": "GaN", "r²SCAN+rVV10": 93.7, "r²SCAN": 87.2, "PBEsol": 87.4, "LDA": 94.0, "HSE06": 84.8}, {"member": "Al0.75Sc0.25N", "r²SCAN+rVV10": 62.7, "r²SCAN": 59.8, "PBEsol": 57.1, "LDA": 60.7, "HSE06": 58.6}, {"member": "Al0.67Sc0.33N", "r²SCAN+rVV10": 61.2, "r²SCAN": 57.2, "PBEsol": 59.0, "LDA": 61.9, "HSE06": 55.5}], "agreement": {"margin": 2.0, "all methods": {"on_each_member's_sign": {"agree": 4, "disagree": 0}, "on_each_pair's_order": {"agree": 5, "disagree": 0, "too_close_to_tell": 1}}, "r²SCAN against r²SCAN+rVV10": {"on_each_member's_sign": {"agree": 4, "disagree": 0}, "on_each_pair's_order": {"agree": 5, "disagree": 0, "too_close_to_tell": 1}, "mean_difference": -3.9, "mean_absolute_difference_as_percent_of_the_mean_size": 5.7, "mean_absolute_difference_in_changes_between_members_as_percent_of_their_mean_size": 12.1}, "PBEsol against r²SCAN+rVV10": {"on_each_member's_sign": {"agree": 4, "disagree": 0}, "on_each_pair's_order": {"agree": 5, "disagree": 0, "too_close_to_tell": 1}, "mean_difference": -4.15, "mean_absolute_difference_as_percent_of_the_mean_size": 6.1, "mean_absolute_difference_in_changes_between_members_as_percent_of_their_mean_size": 13.3}, "LDA against r²SCAN+rVV10": {"on_each_member's_sign": {"agree": 4, "disagree": 0}, "on_each_pair's_order": {"agree": 5, "disagree": 0, "too_close_to_tell": 1}, "mean_difference": -0.225, "mean_absolute_difference_as_percent_of_the_mean_size": 1.1, "mean_absolute_difference_in_changes_between_members_as_percent_of_their_mean_size": 7.2}, "HSE06 against r²SCAN+rVV10": {"on_each_member's_sign": {"agree": 4, "disagree": 0}, "on_each_pair's_order": {"agree": 5, "disagree": 0, "too_close_to_tell": 1}, "mean_difference": -5.43, "mean_absolute_difference_as_percent_of_the_mean_size": 7.9, "mean_absolute_difference_in_changes_between_members_as_percent_of_their_mean_size": 16.7}}}, {"quantity": "the polarisation that reverses by the layered hexagonal structure, in μC/cm²", "methods_and_checks": ["DFT, from structures that the learned potential PET-MAD proposed. Each semilocal functional has its own relaxations, and any other method is a single point on those of r²SCAN+rVV10. A film is a bulk cell, strained from its own composition's stress-free wurtzite phase. The nearest checks against measurements follow, for r²SCAN+rVV10. The polarisation, against the remanent one of AlScN, AlBN, AlYN, AlGdN, GaScN and ZnMgO films: 7% off on 15 values (mark 10%); the changes are 37% off; 6 of 6 go the right way. This met our marks."], "members": [{"member": "AlN", "r²SCAN+rVV10": 136.9, "r²SCAN": 136.4, "PBEsol": 136.1, "LDA": 138.4}, {"member": "GaN", "r²SCAN+rVV10": 135.1, "r²SCAN": 134.2, "PBEsol": 134.6, "LDA": 137.6}, {"member": "Al0.75Sc0.25N", "r²SCAN+rVV10": 121.7, "r²SCAN": 121.5, "PBEsol": 120.6, "LDA": 122.2}, {"member": "Al0.67Sc0.33N", "r²SCAN+rVV10": 116.1, "r²SCAN": 116.1, "PBEsol": 115.0, "LDA": 116.2}], "agreement": {"margin": 0.3, "all methods": {"on_each_member's_sign": {"agree": 4, "disagree": 0}, "on_each_pair's_order": {"agree": 6, "disagree": 0}}, "r²SCAN against r²SCAN+rVV10": {"on_each_member's_sign": {"agree": 4, "disagree": 0}, "on_each_pair's_order": {"agree": 6, "disagree": 0}, "mean_difference": -0.4, "mean_absolute_difference_as_percent_of_the_mean_size": 0.3, "mean_absolute_difference_in_changes_between_members_as_percent_of_their_mean_size": 4.0}, "PBEsol against r²SCAN+rVV10": {"on_each_member's_sign": {"agree": 4, "disagree": 0}, "on_each_pair's_order": {"agree": 6, "disagree": 0}, "mean_difference": -0.875, "mean_absolute_difference_as_percent_of_the_mean_size": 0.7, "mean_absolute_difference_in_changes_between_members_as_percent_of_their_mean_size": 2.8}, "LDA against r²SCAN+rVV10": {"on_each_member's_sign": {"agree": 4, "disagree": 0}, "on_each_pair's_order": {"agree": 6, "disagree": 0}, "mean_difference": 1.15, "mean_absolute_difference_as_percent_of_the_mean_size": 0.9, "mean_absolute_difference_in_changes_between_members_as_percent_of_their_mean_size": 10.8}}}]}